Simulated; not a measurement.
{"formula": "ErAuSn", "space_group": "F-43m", "property": "electronic permittivity and Born charges", "method": {"name": "HSE06 perturbation theory, with the ions held, on the structure from r²SCAN", "program": "our DFT code", "known_error": "In our tests of HSE06 on 19 crystals without moments, the electronic permittivity was typically 2% from the measured one, and at worst 35% too low, but no tested crystal had 4f in the core."}, "notes": ["The indices and the reflectance, at normal incidence, hold well below the gap and above the vibrations, and the polarisability is by Clausius and Mossotti's relation.", "The structure's stability wasn't tested in HSE06.", "The remaining notes are on the crystal's structure and ground state.", "Er is calculated as trivalent, with its 4f electrons held in the core, so their moment and levels are left out. Its PAW file is pslibrary's, regenerated with an added f projector that was set by agreement with VASP.", "In an intermetallic compound, boride, carbide or silicide of a transition metal, the gap in r²SCAN can be too wide as well as too narrow.", "With spin–orbit coupling a gap in r²SCAN is usually too narrow, so it needn't be nearer the real one than the gap without.", "The ground state's values with spin–orbit coupling are our DFT code's without it, plus the changes that VASP finds in r²SCAN, since our DFT code can't add it with our PAW files that hold 4f electrons in the core."], "caution": "Some of these results are doubtful; see the notes after them.", "values": {"electronic_permittivity": 18.2, "refractive_index": 4.26, "principal_refractive_indices": [4.261, 4.261, 4.261], "birefringence": 0.0, "reflectance_below_the_gap": 0.384, "electronic_polarisability_Å3_per_formula_unit": 14.9, "electronic_permittivity_tensor": [[18.2, 0, 0], [0, 18.2, 0], [0, 0, 18.2]], "born_charges_e": [{"site": "Er", "mean": 1.57}, {"site": "Au", "mean": -1.58}, {"site": "Sn", "mean": 0.01}]}, "structure": {"cell": {"a": 6.639}, "sites": [["Er", "4a", 0, 0, 0], ["Au", "4c", 0.25, 0.25, 0.25], ["Sn", "4b", 0.5, 0.5, 0.5]], "relaxed_in": "r²SCAN", "starting_structure": "a measured one from the Crystallography Open Database"}, "ground_state": {"method": "r²SCAN", "program": "our DFT code", "energy_above_hull_meV_per_atom": 0, "magnetic_order_without_4f_moments": "none"}, "notes_on_the_results": {"notes": ["Where the gap without exact exchange is narrow or closed, as it is here, HSE06's electronic permittivity can be far off.", "Spin–orbit coupling closes the gap in r²SCAN, so these values, which leave it out, may be far off."]}, "run_times": {"this_property": ["Our DFT code, HSE06 single point (3 atoms, 5×5×5 k-mesh): 14 s on 16 vCPUs (AMD EPYC).", "Our DFT code, HSE06 DFPT permittivity and Born charges with their ground state (3 atoms, 5×5×5 k-mesh, 8×8×8 non-uniform k-mesh for the field's response in a reduced basis, 3×3×3 k-mesh for the exact exchange in that response): 90 s on 16 vCPUs (AMD EPYC).", "Together these used 28 vCPU-minutes."]}}